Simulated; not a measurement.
{"material": "amorphous SiO₂/largely crystalline HfO₂ with an oxide layer of Ga, at 10.9×10¹⁴ cations/cm²", "family": "thinner and thicker dipole layers between amorphous silica and largely crystalline hafnia", "design": {"dopant": "Ga", "codopant": null, "share": 50, "cations": 12}, "added_cations_1e14_per_cm2": {"Ga": 10.88}, "method": "Learned potentials made this structure. NEP89 quenched the two films, and PET-MAD relaxed them, and then, with every mass set to 25 u, melted the middle of the stack at 5000 K, held it at 3200 K for 4.5 ps, cooled it to 1400 K in 9 ps and then to 100 K, and relaxed it. r²SCAN at 500 eV (PAW, Γ point, dipole correction) then relaxed it for up to 12 steps, towards 0.12 eV/Å. Atoms tagged 0 stayed where the potentials put them, and those tagged 2 moved as one body. The undoped stacks' and crystalline oxides' values were calculated beforehand in the DFT code, with the same PAW files. A threshold shift is the vacuum step of a blank, which is the same stack with a layer of HfO₂, less this stack's. The blank's layer has as many cations as this one. What HSE06 adds to the blank is taken from a blank with eight. No cell was tested for whether bonds still join the silica to the hafnia.", "check_against_measurements": "At this dose the method failed its check. With La, Al and Y, mean shifts from the blank were 0.37 V off, where predicting no shift gives 0.29, though the three came out in the measured order. From the stack with no layer, which wasn't the check's zero, they were 0.20 V off. The measured values were interpolated or scaled from other doses, and the other elements and quantities are unchecked at this one. No measured shift was compared for Ga.", "limits": "There is no silicon channel, gate metal or fixed charge, and the layer was put at the interface by hand. The potentials have no explicit long-range electrostatics. PET-MAD's energies favour large dipoles more than r²SCAN's do, so it probably exaggerates differences between layers. The slab's free faces can set its gap. The melt's height is fixed by an assumed volume for each oxide, which the added thickness mostly repeats.", "note": "This is one small glass. Its step scatters from glass to glass by 0.6 to 1.2 V, depending on the layer, so only the mean of many is a prediction. A state's shares are as the DFT code divides it among the atoms, and another division would give other shares.", "zero_of_the_shifts": "The blank only adds HfO₂ to HfO₂, which should shift nothing, yet its vacuum step lies 0.41 ± 0.05 V from that of the stack with no layer, for an unknown cause. So the zero of these shifts is unsure by about that much, and those from the blank were mostly more negative than the measured ones.", "threshold_shift_of_all_cells_V": {"mean": 0.132, "standard_error": 0.076, "cells": 128, "mean_from_the_stack_with_no_layer": 0.542}, "r2SCAN": {"vacuum_step_hafnia_less_silica_eV": -2.361, "slab_gap_eV": 3.703, "highest_filled_state_shares": {"O": 0.97, "Si": 0.03, "Hf": 0.0, "Ga": 0.0}, "lowest_empty_state_shares": {"O": 0.56, "Si": 0.01, "Hf": 0.17, "Ga": 0.26}, "threshold_shift_V": 0.753, "largest_force_left_eV_per_angstrom": 0.23, "dopants": {"Ga": {"effective_coordination_number": 4.35, "oxygen_bond_angstrom": 1.885, "share_of_its_oxygens_on_Si": 0.29, "share_of_its_oxygens_on_Hf": 0.68}}, "Si_O_Si_bridges": 42, "oxygens_on_one_Si": 12, "O_O_bonds": 0}, "structure_from_the_learned_potentials": {"cell_angstrom": [10.5, 10.5, 30.0], "elements": "O Si O O O O Si O O O Si O O O Si O O Si O Si O Si O O O Si O Si Si O Si Si O O O O Si O O O O O Si O O O O O Si Si Si Si O O O O O O O O Si O O Si Si Si O O Si O Si O Hf O O O Hf Hf Hf O O O Hf Hf O O O Hf Hf O O Hf O O O O Hf O O Hf Hf Hf O O O O O O Hf O Hf O O O O O Hf O Hf Hf O Hf O Hf O O O O O O Hf O Hf O O O O O Hf Hf O O O O Ga O Ga O Ga Ga O Ga O O Ga Ga O O O O O Ga O O O Ga O O Ga Ga O O O Ga", "tags": "101011110110010110111010100010111101110000100001001010100100000101101100222222211122122112121111122112221122211121212121212121212211221212111211111111111111111111111111111111", "positions_angstrom": [[5.818, 3.932, 19.843], [9.276, 6.598, 8.951], [1.493, 10.221, 10.536], [2.996, 5.014, 5.234], [6.064, 9.514, 13.205], [7.522, 7.604, 12.326], [3.816, 6.386, 13.876], [0.372, 0.355, 12.804], [1.563, 6.036, 6.965], [8.753, 6.328, 10.42], [0.364, 0.673, 11.205], [9.256, 2.443, 7.519], [2.486, 1.594, 8.959], [3.428, 0.139, 14.228], [8.118, 1.306, 7.408], [7.389, 9.824, 10.922], [4.757, 6.273, 12.554], [5.619, 5.34, 8.505], [3.919, 0.89, 11.15], [2.915, 0.4, 10.007], [9.189, 5.651, 12.939], [3.418, 9.474, 7.488], [2.627, 2.63, 13.324], [8.483, 7.932, 8.433], [5.108, 1.82, 13.77], [4.455, 5.193, 5.937], [5.246, 6.572, 5.575], [1.819, 4.564, 6.302], [7.42, 9.192, 12.418], [4.248, 5.209, 7.595], [3.528, 1.795, 14.321], [0.696, 3.536, 10.442], [6.793, 5.695, 16.923], [9.742, 3.86, 11.128], [0.328, 7.123, 8.898], [6.961, 5.062, 11.884], [10.015, 10.258, 14.023], [2.66, 5.263, 13.674], [0.644, 3.569, 8.806], [4.739, 2.2, 7.651], [10.146, 8.079, 6.524], [4.772, 8.794, 6.912], [8.098, 6.198, 11.874], [6.522, 4.073, 7.986], [7.016, 1.912, 6.374], [3.622, 9.763, 9.091], [6.17, 6.789, 8.033], [9.388, 0.795, 10.538], [5.922, 2.996, 6.895], [5.887, 7.631, 6.66], [7.737, 0.838, 10.376], [8.675, 8.676, 7.007], [0.52, 9.144, 14.806], [8.685, 10.321, 7.056], [1.055, 2.103, 11.052], [0.257, 4.085, 6.198], [2.465, 3.141, 6.823], [3.135, 7.833, 13.858], [2.119, 8.528, 7.341], [7.323, 1.287, 8.822], [10.026, 3.853, 7.652], [3.101, 0.407, 6.755], [5.366, 3.873, 5.635], [5.367, 5.111, 11.608], [0.922, 7.451, 7.404], [9.566, 4.077, 12.746], [4.638, 3.724, 11.869], [9.201, 5.213, 8.052], [1.997, 4.066, 12.875], [5.24, 5.466, 10.035], [3.167, 1.871, 7.503], [7.318, 8.254, 6.17], [9.68, 2.478, 23.236], [8.325, 9.482, 24.697], [3.074, 5.978, 24.707], [8.324, 5.977, 24.698], [9.692, 5.977, 23.229], [7.023, 4.225, 24.336], [9.692, 9.479, 23.228], [9.268, 5.827, 21.079], [3.438, 2.123, 15.88], [6.758, 9.109, 20.742], [1.778, 7.727, 24.336], [7.03, 7.728, 24.328], [9.356, 0.753, 18.88], [8.266, 0.742, 22.746], [5.875, 2.48, 24.764], [10.334, 2.6, 19.119], [8.478, 7.781, 20.62], [3.016, 4.22, 22.755], [6.915, 2.069, 21.046], [1.77, 0.73, 24.344], [0.645, 2.745, 17.185], [5.771, 8.545, 18.018], [7.092, 6.782, 19.533], [1.311, 7.093, 16.484], [5.231, 7.771, 19.874], [0.622, 2.478, 24.766], [5.545, 4.225, 22.952], [7.958, 0.359, 17.148], [3.875, 4.524, 20.278], [4.44, 5.978, 23.234], [0.296, 4.225, 22.953], [5.884, 5.983, 24.756], [1.496, 9.873, 20.465], [9.49, 2.689, 21.005], [3.029, 7.73, 22.752], [5.544, 0.732, 22.952], [4.428, 2.479, 23.243], [0.69, 9.324, 17.723], [3.02, 0.828, 20.523], [0.258, 7.674, 20.024], [5.886, 9.476, 24.758], [3.65, 3.434, 18.493], [5.555, 7.73, 22.94], [3.997, 2.525, 21.082], [7.023, 0.731, 24.335], [2.46, 4.724, 16.614], [4.44, 9.48, 23.236], [4.627, 5.038, 16.985], [3.066, 2.481, 24.724], [2.234, 8.023, 20.863], [8.267, 4.219, 22.747], [7.686, 3.818, 20.702], [0.633, 5.981, 24.76], [4.044, 9.301, 21.07], [3.074, 9.481, 24.708], [1.55, 1.949, 19.816], [0.296, 0.732, 22.953], [3.015, 0.742, 22.757], [0.458, 5.17, 16.837], [4.655, 6.212, 21.15], [1.772, 4.225, 24.343], [8.317, 2.48, 24.715], [9.438, 6.692, 17.147], [0.307, 7.729, 22.943], [4.472, 5.988, 18.678], [8.28, 7.73, 22.742], [7.752, 0.392, 20.534], [7.57, 7.431, 17.555], [9.38, 9.634, 21.117], [0.632, 9.475, 24.759], [2.124, 5.874, 20.674], [6.755, 0.872, 18.689], [4.752, 10.015, 17.448], [1.812, 4.415, 11.276], [10.227, 8.304, 16.439], [8.619, 8.806, 18.849], [9.252, 2.618, 15.137], [0.383, 5.808, 20.173], [0.499, 3.91, 13.523], [5.453, 0.089, 14.421], [9.321, 4.287, 16.018], [3.295, 9.256, 16.518], [7.65, 3.998, 17.125], [5.19, 2.015, 11.778], [3.188, 8.08, 19.114], [4.568, 6.056, 15.276], [6.001, 0.088, 16.171], [8.015, 2.183, 16.473], [6.921, 1.838, 11.323], [2.446, 2.923, 17.161], [9.696, 0.812, 15.215], [0.393, 4.69, 18.781], [8.633, 3.001, 13.484], [2.463, 9.16, 14.786], [8.682, 9.66, 13.357], [8.422, 8.992, 16.317], [10.415, 9.623, 19.392], [5.393, 2.36, 18.713], [8.418, 3.678, 18.82], [5.828, 3.362, 17.171], [4.166, 0.758, 18.736], [2.224, 8.231, 17.597]]}, "structure_after_r2SCAN": {"cell_angstrom": [10.5, 10.5, 30.0], "elements": "O Si O O O O Si O O O Si O O O Si O O Si O Si O Si O O O Si O Si Si O Si Si O O O O Si O O O O O Si O O O O O Si Si Si Si O O O O O O O O Si O O Si Si Si O O Si O Si O Hf O O O Hf Hf Hf O O O Hf Hf O O O Hf Hf O O Hf O O O O Hf O O Hf Hf Hf O O O O O O Hf O Hf O O O O O Hf O Hf Hf O Hf O Hf O O O O O O Hf O Hf O O O O O Hf Hf O O O O Ga O Ga O Ga Ga O Ga O O Ga Ga O O O O O Ga O O O Ga O O Ga Ga O O O Ga", "tags": "101011110110010110111010100010111101110000100001001010100100000101101100222222211122122112121111122112221122211121212121212121212211221212111211111111111111111111111111111111", "positions_angstrom": [[5.362, 3.809, 19.452], [9.276, 6.598, 8.951], [1.415, 10.189, 10.487], [2.996, 5.014, 5.234], [5.782, 9.336, 12.864], [7.316, 7.448, 12.169], [3.717, 6.39, 13.708], [0.209, 0.277, 12.761], [1.563, 6.036, 6.965], [8.797, 6.3, 10.429], [0.258, 0.609, 11.158], [9.256, 2.443, 7.519], [2.486, 1.594, 8.959], [3.134, -0.081, 13.864], [8.118, 1.306, 7.408], [7.221, 9.669, 10.658], [4.81, 6.228, 12.525], [5.619, 5.34, 8.505], [3.801, 0.845, 11.172], [2.847, 0.366, 9.986], [8.954, 5.549, 12.995], [3.418, 9.474, 7.488], [2.324, 2.481, 13.217], [8.483, 7.932, 8.433], [4.822, 1.669, 13.682], [4.455, 5.193, 5.937], [5.246, 6.572, 5.575], [1.819, 4.564, 6.302], [7.178, 9.032, 12.146], [4.248, 5.209, 7.595], [3.217, 1.554, 14.131], [0.655, 3.517, 10.43], [6.378, 5.501, 16.564], [9.748, 3.913, 11.159], [0.328, 7.123, 8.898], [6.916, 4.883, 11.708], [9.716, 10.087, 13.822], [2.917, 4.985, 13.641], [0.644, 3.569, 8.806], [4.739, 2.2, 7.651], [10.146, 8.079, 6.524], [4.772, 8.794, 6.912], [7.999, 6.068, 11.796], [6.522, 4.073, 7.986], [7.016, 1.912, 6.374], [3.622, 9.763, 9.091], [6.17, 6.789, 8.033], [9.282, 0.655, 10.511], [5.922, 2.996, 6.895], [5.887, 7.631, 6.66], [7.646, 0.721, 10.331], [8.675, 8.676, 7.007], [0.179, 8.894, 14.491], [8.685, 10.321, 7.056], [0.909, 2.052, 11.006], [0.257, 4.085, 6.198], [2.465, 3.141, 6.823], [2.763, 7.65, 13.427], [2.119, 8.528, 7.341], [7.323, 1.287, 8.822], [10.026, 3.853, 7.652], [3.101, 0.407, 6.755], [5.366, 3.873, 5.635], [5.314, 5.04, 11.545], [0.922, 7.451, 7.404], [9.564, 4.047, 12.784], [4.573, 3.659, 11.803], [9.201, 5.213, 8.052], [1.954, 4.019, 12.849], [5.144, 5.475, 10.006], [3.167, 1.871, 7.503], [7.318, 8.254, 6.17], [9.204, 2.369, 22.819], [7.849, 9.372, 24.279], [2.598, 5.868, 24.289], [7.849, 5.868, 24.281], [9.217, 5.867, 22.812], [6.547, 4.116, 23.918], [9.217, 9.37, 22.81], [8.813, 5.699, 20.642], [2.978, 1.698, 15.708], [6.298, 8.982, 20.351], [1.302, 7.618, 23.919], [6.554, 7.619, 23.91], [8.95, 0.621, 18.497], [7.79, 0.632, 22.329], [5.399, 2.37, 24.347], [9.855, 2.475, 18.726], [8.027, 7.676, 20.194], [2.541, 4.111, 22.338], [6.524, 1.976, 20.639], [1.294, 0.62, 23.926], [0.142, 2.604, 16.6], [5.33, 8.374, 17.648], [6.644, 6.641, 19.16], [0.904, 6.904, 16.117], [4.79, 7.659, 19.498], [0.146, 2.369, 24.348], [5.07, 4.116, 22.534], [7.591, 0.112, 16.755], [3.411, 4.392, 19.87], [3.964, 5.869, 22.816], [-0.179, 4.116, 22.536], [5.409, 5.874, 24.339], [1.035, 9.746, 20.092], [9.116, 2.606, 20.587], [2.553, 7.621, 22.335], [5.068, 0.623, 22.534], [3.952, 2.37, 22.826], [0.258, 9.144, 17.349], [2.573, 0.685, 20.079], [-0.224, 7.56, 19.62], [5.41, 9.367, 24.34], [3.216, 3.274, 18.129], [5.079, 7.62, 22.522], [3.507, 2.386, 20.677], [6.547, 0.621, 23.918], [2.082, 4.512, 16.224], [3.964, 9.37, 22.818], [4.195, 4.93, 16.623], [2.59, 2.372, 24.307], [1.762, 7.875, 20.452], [7.791, 4.11, 22.33], [7.223, 3.741, 20.271], [0.157, 5.872, 24.343], [3.582, 9.187, 20.666], [2.598, 9.372, 24.29], [1.14, 1.76, 19.17], [-0.18, 0.623, 22.535], [2.539, 0.632, 22.34], [0.046, 5.018, 16.356], [4.165, 6.1, 20.749], [1.296, 4.116, 23.925], [7.841, 2.37, 24.298], [9.041, 6.532, 16.911], [-0.169, 7.619, 22.526], [4.006, 5.829, 18.307], [7.804, 7.621, 22.325], [7.285, 0.266, 20.109], [7.118, 7.232, 17.147], [8.919, 9.527, 20.709], [0.156, 9.366, 24.342], [1.629, 5.748, 20.224], [6.341, 0.743, 18.294], [4.339, 9.856, 17.062], [1.797, 4.354, 11.259], [9.798, 8.098, 16.097], [8.125, 8.746, 18.425], [9.203, 2.376, 15.166], [-0.106, 5.686, 19.664], [0.495, 4.229, 13.595], [5.122, -0.139, 14.081], [8.841, 4.206, 15.708], [2.884, 9.093, 16.138], [7.208, 3.801, 16.702], [5.1, 1.952, 11.733], [2.745, 7.942, 18.728], [4.28, 6.371, 15.228], [5.65, -0.141, 15.833], [7.679, 1.991, 16.192], [6.832, 1.635, 11.372], [1.998, 2.731, 16.819], [9.295, 0.461, 15.127], [0.015, 4.501, 18.319], [8.903, 2.728, 13.402], [2.108, 8.968, 14.396], [8.421, 9.58, 13.048], [7.987, 8.72, 15.887], [9.979, 9.512, 18.998], [4.97, 2.21, 18.29], [7.975, 3.556, 18.431], [5.376, 3.2, 16.748], [3.763, 0.579, 18.366], [1.806, 8.076, 17.2]]}, "run_times": ["melt and quench of 2 cells with the learned potential PET-MAD, 64 runs (174 atoms): 2,351 to 6,699 s each on 4 vCPUs (AMD EPYC, Intel Xeon).", "r²SCAN relaxation, 128 runs (174 atoms): 99 to 1,350 s each on 16 vCPUs (AMD EPYC, Intel Xeon).", "HSE06 single point, 4 runs (174 atoms): 418 to 975 s each on 16 vCPUs (AMD EPYC, Intel Xeon)."]}